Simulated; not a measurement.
{"material": "amorphous Hf₆₁Nb₃₉ oxide", "nominal_atomic_percent": {"Hf": 19.09, "Nb": 12.21, "O": 68.7}, "how_its_cells_were_made": "The learned potential PET-MAD-S 1.6 cooled 6 melts of about 99 atoms (starting temperature 3900 to 4500 K) at 85 to 99 K/ps, with its pressure corrected to DFT's, to 45% of their starting temperature, and then to 300 K in a few ps. VASP, in r²SCAN+rVV10 without spin, then relaxed each glass's atoms and volume at 0 K. Springs kept the hot anions from pairing. So fast a quench leaves more disorder than a real glass has, and the composition may really crystallise or unmix.", "cell": "Number 6 of 6. One cell's values scatter about the glass's.", "atoms_in_the_cell": {"Hf": 19, "Nb": 12, "O": 68}, "structure": {"method": "A learned potential's quench, last relaxed in r²SCAN+rVV10 by our DFT code.", "cubic_cell_side_angstrom": 10.917, "positions_angstrom": {"Hf": [[10.23, 2.85, 5.04], [10.77, 10.76, 7.11], [8.83, 5.13, 8.95], [7.79, 10.36, 8.87], [1.61, 0.42, 10.51], [2.57, 9.11, 8.25], [0.49, 6.28, 6.45], [5.16, 0.67, 1.12], [8.18, 9.85, 0.93], [10.51, 8.03, 9.18], [7.87, 0.44, 3.83], [6.04, 3.72, 10.39], [9.5, 2.1, 9.85], [8.53, 6.62, 1.1], [0.47, 3.85, 1.74], [4.47, 1.53, 8.44], [5.18, 5.37, 2.49], [3.43, 10.53, 5.61], [0.91, 3.2, 7.79]], "Nb": [[8.22, 3.67, 1.9], [5.57, 8.34, 10.43], [7.72, 2.25, 7.03], [0.05, 9.57, 2.46], [2.74, 6.55, 10.9], [3.71, 4.61, 7.59], [1.68, 6.41, 3.37], [6.2, 7.02, 7.65], [2.32, 1.35, 2.66], [8.9, 8.56, 5.66], [4.21, 8.4, 2.54], [4.83, 2.41, 4.71]], "O": [[9.43, 10.78, 2.51], [8.73, 2.75, 3.45], [7.32, 5.58, 7.71], [1.93, 6.82, 5.14], [4.4, 1.07, 6.51], [5.13, 3.61, 8.54], [0.51, 5.0, 3.47], [9.97, 6.47, 7.91], [6.52, 0.91, 8.11], [3.04, 0.3, 1.1], [8.66, 1.28, 5.55], [4.84, 9.5, 1.16], [2.48, 7.79, 2.02], [4.0, 9.14, 6.91], [3.15, 0.09, 9.2], [8.56, 0.55, 10.6], [0.66, 9.96, 8.98], [1.66, 5.3, 1.01], [3.34, 5.5, 9.6], [3.86, 3.78, 5.97], [1.84, 5.08, 7.64], [3.01, 1.51, 4.54], [4.55, 6.27, 7.11], [4.26, 1.86, 2.54], [1.8, 10.45, 6.7], [0.34, 4.25, 6.0], [6.86, 0.07, 2.08], [1.5, 2.17, 0.97], [0.6, 10.01, 0.74], [1.41, 10.71, 3.25], [5.09, 1.8, 10.4], [9.84, 7.03, 5.31], [0.5, 1.64, 9.31], [6.43, 10.21, 10.51], [3.73, 8.32, 9.78], [5.5, 3.84, 3.75], [7.9, 3.09, 8.98], [6.3, 2.85, 6.11], [4.87, 4.42, 0.79], [8.96, 3.6, 6.58], [2.79, 2.76, 8.26], [5.98, 6.65, 9.6], [7.73, 4.88, 10.77], [7.21, 7.88, 6.31], [9.5, 6.57, 10.29], [9.22, 9.26, 7.54], [9.42, 8.35, 1.68], [10.42, 3.91, 9.05], [6.38, 8.8, 8.59], [10.32, 9.89, 5.37], [6.02, 0.99, 4.39], [0.27, 1.75, 6.44], [9.15, 0.9, 8.09], [1.27, 7.5, 10.19], [7.3, 5.34, 2.33], [0.73, 2.5, 3.36], [9.69, 5.07, 1.75], [4.53, 6.98, 0.88], [8.97, 9.11, 10.04], [0.38, 7.98, 3.29], [5.43, 7.27, 3.31], [3.31, 5.5, 3.17], [1.11, 7.88, 7.56], [7.05, 8.01, 0.82], [7.89, 9.46, 4.33], [6.93, 2.63, 1.07], [3.91, 9.67, 3.86], [9.74, 2.85, 0.82]]}}, "density": {"method": "The volume that VASP's r²SCAN+rVV10 gave after the learned potential's quench.", "known_error": "It was 4% from the measured density (root mean square) in 45 oxide glasses and dense films.", "g_per_cm3": 7.14}, "thermal_conductivity": {"method": "Calculated by the harmonic theory of Allen and Feldman, in r²SCAN+rVV10 without spin, by our plane-wave PAW DFT code. That relaxed the cell's atoms again at its volume, to 0.003 eV/Å, and found its force constants by perturbation theory, at 500 eV and Γ. They were interpolated to 4×4×4 wavevectors, with the long-ranged forces of the Born charges. A mode's diffusivity sums its couplings to the others by the heat flux, and we gave that sum's delta function a Gaussian's standard deviation of 1.1 meV, which is four spacings of the lower half of the modes. The modes have Bose–Einstein statistics, and the structure is frozen at every temperature. Anharmonicity, the long free paths of sound waves, any electrons' heat and a film's interfaces are left out.", "known_error": "It usually reads low, and it failed its check on films. For about 55 bulk oxide glasses at room temperature, it gave a median 0.8 of the measured value, and 0.65 to 1.1 for eight in ten. About a quarter of those were measured as diffusivities, which we multiplied by our own heat capacities. For 19 oxide and nitride films the median was 0.8 too, but that range was 0.5 to 1.6, and it predicted the changes between one laboratory's films no better than assuming none. In–Zn and In–Ga–Zn oxides read 0.45 to 0.75, and no oxide of Hf or Zr could be checked. Other temperatures are nearly unchecked, and the cold values can be much lower still, as Si₃N₄'s was at 100 K.", "at_300_k_w_per_m_k": 0.779, "along_x_y_and_z_at_300_k_w_per_m_k": [0.824, 0.783, 0.73], "by_temperature_w_per_m_k": {"100 K": 0.379, "150 K": 0.522, "200 K": 0.633, "250 K": 0.717, "300 K": 0.779, "400 K": 0.86, "500 K": 0.907, "600 K": 0.936}}, "dielectric_response": {"method": "Perturbation theory in r²SCAN+rVV10 by our DFT code, on a shifted 2×2×2 mesh, with the ions' part from the harmonic modes at Γ. One soft mode can dominate that part in a cell.", "known_error": "These weren't themselves checked against measurements. In 356 oxide cells both constants were a median 2% above those of a method in VASP, whose static constant erred by about 25% against measured oxides. That one was 1.6 to 1.8 times too high for five of nine films with much La or Zr, and only 0.4 to 0.6 of the four highest measured constants, those of Nb₂O₅, SrTa₂O₆, LaLuO₃ and a bismuth borate.", "electronic_dielectric_constant": 4.45, "static_dielectric_constant": 18.5, "mean_born_charges_e": {"Hf": 5.19, "Nb": 5.83, "O": -2.48}}, "run_times": ["r²SCAN+rVV10 relaxation, perturbation theory with a field and Allen–Feldman sums in our DFT code (99 atoms): 905 s on 16 vCPUs (AMD EPYC)."]}